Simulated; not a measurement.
{"material": "amorphous Ga₁₅Sb₁₀Te₇₅", "family": "chalcogenide glasses", "design": {"Ge": 0, "As": 0, "Sb": 10, "Si": 0, "Ga": 15, "chalcogens": {"Te": 100}}, "nominal_atomic_percent": {"Ga": 15, "Sb": 10, "Te": 75.0}, "method": "One small cell of this glass, which a learned potential quenched from the melt. r²SCAN-D3 in the DFT code relaxed the atoms without spin, in a cell whose volume the potential had set, and HSE06 was run on the result. A gap lies between a cell's highest filled and lowest empty levels at Γ. The gap without tail states leaves about four orbitals per hundred atoms out of each band. The formation energy is from the elements' crystals, with no correction. The quench is many orders of magnitude faster than any real melt's, and the glass has no hydrogen or pores, so a deposited film may be denser or lighter. This composition may crystallise or unmix when it is really melted. In tests r²SCAN-D3 lowered the potential's resting cells by 20 to 75 meV/atom, so the potential's structures are approximate. No glass with Sb and without Ge was compared with measurements. In such selenides this potential has given Sb four Se at 2.72 Å, where measured Ge–Ga–Sb–Se glasses have three at 2.58 Å, so this network may be its artefact.", "check_against_measurements": "None of these values has been checked against measurements.", "atoms_in_the_cell": {"Ga": 12, "Sb": 8, "Te": 60}, "shows_crystalline_order": false, "formation_energy_ev_per_atom": -0.082, "r2scan_gap_ev": 0.119, "r2scan_gap_without_tail_states_ev": 0.916, "hse06_gap_ev": 0.215, "hse06_gap_without_tail_states_ev": 1.213, "relaxation": {"converged": true, "steps": 17, "energy_change_ev": -2.057, "largest_force_left_ev_per_angstrom": 0.052}, "structure_from_the_learned_potential": {"cubic_cell_side_angstrom": 14.059, "positions_angstrom": {"Ga": [[0.994, 8.314, 7.088], [3.617, 10.934, 4.468], [4.606, 8.907, 1.429], [7.941, 6.734, 8.294], [5.367, 7.761, 11.034], [5.569, 12.949, 7.522], [3.151, 1.802, 13.883], [13.604, 0.524, 3.696], [9.33, 3.311, 0.785], [4.752, 6.598, 7.232], [1.47, 12.449, 7.114], [6.827, 6.125, 0.255]], "Sb": [[4.151, 12.909, 11.513], [11.546, 6.972, 13.292], [1.514, 4.689, 6.102], [0.767, 6.228, 10.868], [12.035, 13.02, 12.076], [12.781, 9.684, 9.821], [2.026, 1.868, 9.509], [8.128, 0.124, 12.66]], "Te": [[9.931, 0.971, 4.185], [13.759, 10.583, 6.432], [5.249, 2.077, 1.465], [11.497, 4.191, 13.657], [2.934, 7.333, 5.465], [1.695, 8.714, 9.637], [13.389, 6.3, 6.804], [4.088, 13.362, 3.623], [5.958, 8.556, 8.586], [1.233, 10.394, 3.543], [9.964, 1.649, 11.014], [9.629, 9.904, 9.77], [6.473, 12.506, 9.964], [9.431, 10.965, 2.22], [13.483, 13.965, 1.104], [1.418, 13.116, 9.743], [12.186, 3.421, 8.975], [2.286, 10.074, 1.001], [13.989, 2.089, 7.23], [7.826, 2.574, 9.52], [11.784, 13.073, 4.824], [0.314, 7.162, 13.511], [11.976, 6.855, 10.429], [1.958, 13.531, 0.164], [7.111, 3.644, 13.42], [8.373, 6.776, 2.247], [4.301, 6.407, 0.781], [10.419, 4.139, 6.877], [9.579, 9.627, 4.756], [6.899, 5.531, 6.247], [8.908, 4.256, 3.2], [9.631, 12.375, 8.385], [9.544, 11.725, 12.568], [10.059, 8.116, 7.536], [8.224, 5.306, 10.493], [6.824, 12.53, 3.137], [11.766, 8.141, 3.912], [1.722, 0.406, 5.281], [9.631, 0.678, 0.961], [12.31, 12.956, 9.198], [4.377, 1.749, 11.499], [12.655, 3.013, 3.651], [4.797, 1.381, 7.398], [6.334, 10.165, 13.786], [9.364, 1.544, 6.984], [3.534, 4.866, 8.804], [7.537, 12.236, 5.887], [0.163, 2.878, 11.515], [6.354, 2.187, 5.238], [7.723, 7.703, 12.317], [11.942, 9.7, 1.648], [1.346, 3.632, 14.001], [4.039, 5.545, 11.505], [3.87, 9.681, 12.032], [4.417, 3.5, 3.724], [5.479, 9.203, 3.853], [0.925, 4.386, 3.275], [13.31, 10.505, 12.446], [5.551, 12.883, 0.116], [3.717, 11.04, 7.14]]}}, "structure_relaxed_by_dft": {"cubic_cell_side_angstrom": 14.059, "positions_angstrom": {"Ga": [[0.997, 8.218, 7.259], [3.935, 10.973, 4.578], [4.83, 8.99, 1.566], [7.786, 6.481, 7.965], [5.323, 7.815, 10.996], [5.668, 13.062, 7.538], [3.233, 2.027, 13.78], [13.77, 0.262, 3.793], [9.41, 3.349, 0.829], [4.522, 6.399, 7.265], [1.53, 12.337, 7.214], [6.888, 6.058, 0.249]], "Sb": [[4.234, 13.085, 11.448], [11.476, 7.199, 13.617], [1.317, 4.626, 6.121], [0.779, 6.356, 11.213], [12.055, 13.008, 12.114], [12.766, 9.621, 9.942], [1.908, 1.88, 9.534], [8.316, 0.234, 12.62]], "Te": [[10.099, 0.471, 4.004], [13.837, 10.472, 6.605], [5.078, 2.934, 1.41], [11.635, 4.467, 0.066], [2.744, 7.259, 5.509], [1.646, 8.744, 9.816], [13.3, 6.233, 7.164], [4.344, 13.522, 3.704], [5.885, 8.329, 8.495], [1.548, 10.604, 3.529], [10.182, 1.791, 10.412], [9.576, 9.865, 9.513], [6.585, 12.652, 9.967], [9.295, 10.485, 1.973], [13.953, 14.058, 1.145], [1.51, 13.02, 9.843], [11.863, 3.65, 8.806], [2.545, 10.166, 0.98], [13.781, 2.066, 7.338], [7.794, 2.718, 9.478], [11.977, 12.598, 4.576], [0.27, 7.397, 13.829], [11.939, 6.913, 10.648], [2.467, 13.634, 0.416], [7.206, 3.587, 13.395], [8.544, 6.699, 2.143], [4.371, 6.511, 0.793], [10.311, 3.974, 6.496], [9.368, 9.423, 4.833], [6.521, 5.246, 6.053], [8.609, 4.158, 3.195], [9.912, 12.207, 8.047], [9.553, 11.755, 12.264], [9.992, 7.898, 7.397], [8.316, 5.333, 10.258], [6.967, 13.017, 2.84], [11.68, 8.001, 4.211], [1.703, 0.377, 5.57], [10.122, 0.792, 0.663], [12.432, 12.916, 9.267], [4.366, 1.94, 11.402], [12.409, 2.558, 3.636], [4.864, 1.504, 7.548], [6.57, 10.111, 13.809], [9.146, 1.407, 6.5], [3.165, 4.94, 8.996], [7.633, 12.467, 5.941], [13.973, 2.442, 11.516], [5.632, 1.939, 4.957], [7.627, 7.719, 12.324], [11.92, 9.548, 1.881], [1.214, 3.642, 13.64], [3.893, 5.736, 11.684], [4.202, 9.927, 12.074], [3.283, 3.263, 3.814], [5.734, 9.241, 3.971], [0.471, 4.431, 3.371], [13.237, 10.489, 12.627], [6.021, 13.316, 0.074], [3.849, 11.134, 7.205]]}}, "run_times": ["a learned potential's quench at 0.5 K/ps in LAMMPS, 4 melts to a run, 4 runs (400 atoms): 6,048 to 6,123 s each on 4 vCPUs (AMD EPYC).", "a learned potential's quench of 6 small cells in LAMMPS (80 atoms): 188 s on 4 vCPUs (AMD EPYC).", "r²SCAN-D3 relaxation, 6 runs (80 atoms): 252 to 566 s each on 16 vCPUs (AMD EPYC, Intel Xeon).", "r²SCAN-D3 single point, 6 runs (80 atoms): 11 to 28 s each on 16 vCPUs (AMD EPYC, Intel Xeon).", "HSE06 single point, 6 runs (80 atoms): 36 to 145 s each on 16 vCPUs (AMD EPYC, Intel Xeon)."]}